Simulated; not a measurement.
{"formula": "Mn2ZrF8", "space_group": "I-4", "property": "magnetic ground state among collinear orders", "method": {"name": "r²SCAN+U (U = 1.7 eV on Mn)", "program": "dft", "known_error": "On oxides and halides with a U in our tests, it told rightly whether a magnet has a net moment or is an antiferromagnet in 158 of 184, missed measured ordered moments by 0.3 μB on average, and gave an order to 10 of 11 that really have none. Its competing phases and elements may have used one too. Put on one zero, their energies agreed within 0.13 meV per atom in nine of ten, but about one magnetic run in fifty ended in another state."}, "notes": ["The moments are spins alone, and a site's is that within a sphere whose radius is about 0.4 of its atom's shortest bond.", "In our tests on five chlorides and bromides, the gap in r²SCAN with a U was up to 1.5 eV too narrow. We have tested no fluoride, whose gap may be several eV too narrow."], "caution": "Some of these results are doubtful; see the notes after them.", "structure": {"cell": {"a": 4.996, "c": 10.87}, "sites": [["Mn", "4e", 0, 0, 0.3229], ["Zr", "2a", 0, 0, 0], ["F", "8g", 0.182, 0.189, 0.1682], ["F", "8g", 0.2241, 0.7627, 0.5612]], "relaxed_in": "r²SCAN+U (U = 1.7 eV on Mn)", "starting_structure": "a calculated one from the Open Quantum Materials Database"}, "values": {"magnetic_order": "antiferromagnetic", "kind_of_order_is_decided_in_this_method": true, "net_moment_μB_per_formula_unit": 0.0, "site_moments_μB": {"Mn": [4.22, -4.22]}, "list_of_orders": [{"order": "the ground state's order (spins opposed in none of the Mn–Mn pairs at 3.85 Å and all at 3.87 Å)", "energy_meV_per_magnetic_atom": -4.9}, {"order": "spins opposed in all of the Mn–Mn pairs at 3.85 Å and all at 3.87 Å", "energy_meV_per_magnetic_atom": -4.7}, {"order": "spins opposed in none of the Mn–Mn pairs at 3.85 Å and half at 3.87 Å", "energy_meV_per_magnetic_atom": -2.5}, {"order": "spins opposed in all of the Mn–Mn pairs at 3.85 Å and half at 3.87 Å", "energy_meV_per_magnetic_atom": -2.4}, {"order": "parallel spins", "energy_meV_per_magnetic_atom": 0}]}, "ground_state": {"method": "r²SCAN+U", "program": "dft", "energy_above_hull_meV_per_atom": 0}, "notes_on_the_results": {"notes": ["By their coarse meshes of k-points, the list's energies can be several meV off.", "The crystal's structure is within 0.1 Å of space group I-42m.", "Spins are parallel out to 3.85 Å, and opposed in all of the Mn–Mn pairs at 3.87 Å and in none at 5.00 Å. The spins form alternating (100) layers, 2.5 Å apart.", "This is the lowest state found from six collinear starts. The list's distances and energies, per Mn, are from rougher runs with fewer k-points, on the structure relaxed from parallel spins. With the two compared states relaxed and with the full k-points, this state lies 5.0 meV per Mn below parallel spins. The list leaves out further states, from +0.1 up."]}}